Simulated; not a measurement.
{"material": "amorphous Ga₀.₆Y₀.₄O₁.₅ on GaN", "family": "amorphous insulators on GaN and silicon carbide", "design": {"channel": "GaN", "host": "Ga", "guest": "Y", "share": 0.4, "nitrogen": 0}, "what": "one cell of amorphous Ga₀.₆Y₀.₄O₁.₅", "formula": "Ga26Y18O66", "method": "Quenched from the melt with the learned potential PET-MAD, which also gave the vibrations, and relaxed with its cell in r²SCAN (our DFT code). The gap with vibrations is from one snapshot, so its difference from the gap at rest is noisy. A gap is at Γ. It passes over one filled level for every 20 anions, and up to as many empty ones that are spread over fewer than ten atoms. The optical permittivity is from r²SCAN in VASP.", "check_against_measurements": {"summary": "Barriers for holes were compared with 18 photoemission values from three groups, mostly of simple oxides on GaN. A change of insulator within one group's values was 0.63 eV off, against 1.03 eV for predicting no change, but among the metal oxides alone it was hardly better than predicting no change. Barriers for electrons failed the same check (1.6 eV off, no better than no change), and oxynitrides, the interface's own dipole and the other properties are unchecked.", "properties": {"barrier for holes": {"bar": "missed, with an error in a change of 0.63 eV, where 0.5 was allowed and predicting no change gives 1.03", "least_change_taken_as_resolved": "0.65 eV"}}, "failed": {"barrier for electrons": "an error in a change of 1.63 eV, against a bar of 0.50 and 1.60 for predicting no change"}}, "known_limit": "Against 12 measured cases on GaN and SiC, ten of this method's conduction edges were within about 0.8 eV, as often high as low. MgO's was about 3 eV too low, and that of an oxide of Al and Ti 1.5 eV too high. So a change in the barrier for electrons between insulators was no better than predicting none.", "caveats": ["By our own rule, a cell is partly crystallised if its cations' strongest Bragg peak is over half a perfect crystal's. Glassy ones have 0.15 to 0.4 of it, and some lie between.", "The hybrid's gaps of these glasses can miss those of real films by about 2 eV either way. Silica's is 9.9 eV against a measured 8.9 (Afanas'ev and Stesmans, 2000), and MgO's barriers on GaN are 2.3 eV for holes and 0.1 for electrons, against a measured 1.2 and 2.8 (Supardan and colleagues, 2019)."], "quench_ps": 14.7, "partly_crystallised": false, "density_g_cm3": 4.901, "optical_permittivity_zz": 3.478, "gap_ev": {"r2scan": 3.19, "hse06": 4.264, "dielectric_dependent_pbe0": 5.359, "dielectric_dependent_pbe0_with_vibrations": 5.17}, "cations": {"Ga": {"anions_around": 4.192, "median_bond_angstrom": 1.865}, "Y": {"anions_around": 6.389, "median_bond_angstrom": 2.304}}, "largest_force_left_ev_angstrom": 0.039, "structure_from_learned_potential": {"lattice_angstrom": [[11.514, 0.0, 0.0], [0.0, 11.514, 0.0], [0.0, 0.0, 11.514]], "sites_fractional": [["O", 0.6449, 0.8512, 0.741], ["Ga", 0.8753, 0.1249, 0.5027], ["O", 0.6101, 0.9018, 0.5111], ["O", 0.2154, 0.6957, 0.8827], ["Ga", 0.308, 0.4609, 0.0722], ["O", 0.6721, 0.783, 0.07], ["Ga", 0.3043, 0.3062, 0.3412], ["O", 0.9941, 0.4225, 0.1982], ["O", 0.8684, 0.8878, 0.1812], ["Ga", 0.2939, 0.5411, 0.3406], ["O", 0.8438, 0.9921, 0.6], ["Y", 0.7411, 0.782, 0.898], ["O", 0.7699, 0.0711, 0.3782], ["Y", 0.2015, 0.4872, 0.826], ["O", 0.8778, 0.7892, 0.4295], ["O", 0.6232, 0.3317, 0.8715], ["O", 0.8281, 0.2903, 0.7765], ["Y", 0.9696, 0.5433, 0.0471], ["Ga", 0.5843, 0.1947, 0.0752], ["O", 0.3425, 0.6713, 0.2721], ["O", 0.6385, 0.7348, 0.2935], ["Ga", 0.1178, 0.238, 0.6422], ["Ga", 0.2848, 0.9517, 0.6834], ["O", 0.6897, 0.6546, 0.5439], ["Y", 0.7506, 0.8906, 0.3384], ["O", 0.3372, 0.0626, 0.7873], ["O", 0.4954, 0.131, 0.9607], ["O", 0.8282, 0.5456, 0.6981], ["Ga", 0.722, 0.6702, 0.1665], ["Ga", 0.6642, 0.5692, 0.7075], ["O", 0.1495, 0.5535, 0.4066], ["O", 0.9951, 0.142, 0.6443], ["Y", 0.8854, 0.0535, 0.0714], ["O", 0.5486, 0.4963, 0.3743], ["O", 0.9397, 0.5701, 0.4805], ["Y", 0.4767, 0.7665, 0.1313], ["O", 0.2856, 0.8256, 0.0976], ["Y", 0.4371, 0.5156, 0.5824], ["O", 0.6665, 0.0812, 0.7402], ["Ga", 0.418, 0.0591, 0.2259], ["O", 0.1682, 0.5266, 0.0267], ["Ga", 0.0776, 0.2863, 0.1779], ["Ga", 0.3786, 0.1286, 0.513], ["O", 0.5932, 0.4405, 0.6417], ["O", 0.723, 0.3407, 0.2767], ["O", 0.0042, 0.0582, 0.4278], ["O", 0.1376, 0.8945, 0.6906], ["Y", 0.0566, 0.7506, 0.7867], ["Ga", 0.5301, 0.7941, 0.6071], ["O", 0.9178, 0.771, 0.6643], ["O", 0.1131, 0.5951, 0.6872], ["O", 0.4089, 0.8516, 0.7099], ["O", 0.8355, 0.9524, 0.9109], ["Ga", 0.5993, 0.4376, 0.2349], ["Y", 0.5128, 0.9848, 0.8385], ["O", 0.444, 0.9077, 0.2626], ["O", 0.0398, 0.3823, 0.6189], ["O", 0.4885, 0.8341, 0.946], ["O", 0.7384, 0.1806, 0.0323], ["O", 0.1255, 0.798, 0.4208], ["O", 0.3594, 0.5221, 0.7493], ["O", 0.2209, 0.1868, 0.5236], ["Y", 0.6394, 0.1987, 0.3862], ["Ga", 0.8504, 0.339, 0.1832], ["O", 0.0642, 0.9505, 0.0622], ["O", 0.329, 0.9784, 0.5272], ["Ga", 0.9172, 0.4176, 0.7266], ["Ga", 0.8478, 0.6702, 0.5619], ["Ga", 0.5908, 0.6456, 0.4143], ["O", 0.1608, 0.2437, 0.306], ["O", 0.1534, 0.2735, 0.0379], ["O", 0.331, 0.4192, 0.4498], ["O", 0.0791, 0.7027, 0.14], ["O", 0.5238, 0.6568, 0.6886], ["O", 0.389, 0.6041, 0.0282], ["Ga", 0.6931, 0.9598, 0.6328], ["Y", 0.6436, 0.2663, 0.682], ["Ga", 0.1467, 0.1043, 0.386], ["Y", 0.8671, 0.0852, 0.7785], ["O", 0.6482, 0.6035, 0.8681], ["O", 0.9351, 0.7232, 0.9504], ["O", 0.9571, 0.1638, 0.9265], ["Y", 0.0085, 0.6733, 0.3306], ["O", 0.6139, 0.5575, 0.1312], ["O", 0.5702, 0.1135, 0.2129], ["O", 0.3037, 0.4217, 0.2248], ["O", 0.7654, 0.2366, 0.5356], ["O", 0.311, 0.0805, 0.1041], ["Ga", 0.2183, 0.6902, 0.0473], ["Ga", 0.7683, 0.3027, 0.9298], ["Ga", 0.9738, 0.814, 0.0849], ["Y", 0.3157, 0.1877, 0.9378], ["O", 0.3941, 0.1732, 0.3508], ["O", 0.2177, 0.9918, 0.2971], ["O", 0.0049, 0.4306, 0.869], ["O", 0.1752, 0.2719, 0.7937], ["O", 0.5158, 0.1921, 0.5515], ["O", 0.3577, 0.377, 0.9482], ["Ga", 0.0569, 0.2794, 0.9091], ["Ga", 0.077, 0.5266, 0.5472], ["O", 0.8681, 0.6274, 0.1901], ["O", 0.8217, 0.4081, 0.0369], ["Ga", 0.2063, 0.9599, 0.1343], ["Y", 0.0107, 0.8927, 0.5362], ["Y", 0.4094, 0.701, 0.8361], ["Y", 0.5445, 0.4706, 0.9649], ["O", 0.4523, 0.7066, 0.4832], ["Y", 0.311, 0.8309, 0.3835], ["O", 0.9391, 0.203, 0.1841], ["O", 0.5327, 0.3434, 0.1205]]}, "structure_after_r2scan": {"lattice_angstrom": [[11.615, -0.035, 0.165], [-0.035, 11.551, -0.341], [0.165, -0.341, 11.297]], "sites_fractional": [["O", 0.6476, 0.8506, 0.7454], ["Ga", 0.8537, 0.12, 0.4705], ["O", 0.6139, 0.8938, 0.5132], ["O", 0.2167, 0.6923, 0.8851], ["Ga", 0.3132, 0.4666, 0.0712], ["O", 0.6748, 0.7796, 0.0596], ["Ga", 0.3046, 0.3055, 0.334], ["O", 0.9947, 0.4351, 0.2088], ["O", 0.8648, 0.8907, 0.1833], ["Ga", 0.2961, 0.5406, 0.3424], ["O", 0.8364, 0.9998, 0.5808], ["Y", 0.7564, 0.7803, 0.8867], ["O", 0.7569, 0.0699, 0.3477], ["Y", 0.2069, 0.4825, 0.8262], ["O", 0.8857, 0.7868, 0.4382], ["O", 0.6394, 0.3269, 0.8792], ["O", 0.8342, 0.2854, 0.766], ["Y", 0.9729, 0.5452, 0.0496], ["Ga", 0.5819, 0.2039, 0.0674], ["O", 0.3383, 0.6666, 0.2676], ["O", 0.6411, 0.7391, 0.2922], ["Ga", 0.1124, 0.2237, 0.6485], ["Ga", 0.2851, 0.9475, 0.6854], ["O", 0.6992, 0.645, 0.5383], ["Y", 0.7574, 0.8827, 0.3505], ["O", 0.3353, 0.0617, 0.7908], ["O", 0.4893, 0.1394, 0.9557], ["O", 0.831, 0.5483, 0.7058], ["Ga", 0.725, 0.674, 0.1571], ["Ga", 0.6672, 0.5695, 0.6988], ["O", 0.1504, 0.5495, 0.4064], ["O", 0.0297, 0.0958, 0.6771], ["Y", 0.8752, 0.057, 0.0847], ["O", 0.5452, 0.5026, 0.3749], ["O", 0.9431, 0.5653, 0.4843], ["Y", 0.481, 0.7689, 0.1286], ["O", 0.2831, 0.8254, 0.1123], ["Y", 0.4482, 0.5058, 0.5756], ["O", 0.6672, 0.0807, 0.7447], ["Ga", 0.4173, 0.0595, 0.2176], ["O", 0.1726, 0.5273, 0.032], ["Ga", 0.0747, 0.2965, 0.1857], ["Ga", 0.374, 0.1284, 0.5128], ["O", 0.5976, 0.433, 0.6458], ["O", 0.7165, 0.3467, 0.278], ["O", 0.9987, 0.0681, 0.4303], ["O", 0.1467, 0.8753, 0.6903], ["Y", 0.0626, 0.7391, 0.7841], ["Ga", 0.523, 0.7943, 0.6052], ["O", 0.9136, 0.7814, 0.6774], ["O", 0.1097, 0.5757, 0.6882], ["O", 0.4082, 0.8501, 0.7144], ["O", 0.8419, 0.9545, 0.9128], ["Ga", 0.6001, 0.4428, 0.2307], ["Y", 0.5096, 0.9825, 0.8438], ["O", 0.445, 0.9144, 0.2626], ["O", 0.0313, 0.3616, 0.6104], ["O", 0.4792, 0.8397, 0.9528], ["O", 0.7354, 0.1794, 0.0351], ["O", 0.1246, 0.802, 0.4238], ["O", 0.3612, 0.5216, 0.7435], ["O", 0.2179, 0.1839, 0.5237], ["Y", 0.6268, 0.2035, 0.3768], ["Ga", 0.8514, 0.3501, 0.1923], ["O", 0.0616, 0.9552, 0.0659], ["O", 0.3324, 0.977, 0.5294], ["Ga", 0.9166, 0.4182, 0.7269], ["Ga", 0.8538, 0.675, 0.5639], ["Ga", 0.594, 0.6518, 0.4132], ["O", 0.1582, 0.2487, 0.3079], ["O", 0.1472, 0.2748, 0.0397], ["O", 0.3306, 0.4207, 0.4477], ["O", 0.0764, 0.7082, 0.1432], ["O", 0.5264, 0.6559, 0.6784], ["O", 0.3938, 0.6056, 0.0241], ["Ga", 0.6946, 0.9558, 0.6373], ["Y", 0.6464, 0.261, 0.6853], ["Ga", 0.141, 0.113, 0.3855], ["Y", 0.8713, 0.0811, 0.7804], ["O", 0.639, 0.6089, 0.8619], ["O", 0.9397, 0.7207, 0.9508], ["O", 0.9373, 0.1849, 0.9353], ["Y", 0.0142, 0.6682, 0.3353], ["O", 0.6176, 0.5583, 0.1271], ["O", 0.5628, 0.1224, 0.2025], ["O", 0.3013, 0.4177, 0.2204], ["O", 0.7577, 0.2351, 0.5228], ["O", 0.3072, 0.0807, 0.1031], ["Ga", 0.2182, 0.6909, 0.0522], ["Ga", 0.785, 0.2938, 0.9336], ["Ga", 0.9758, 0.8176, 0.0882], ["Y", 0.311, 0.1904, 0.9397], ["O", 0.3909, 0.1743, 0.3502], ["O", 0.2119, 0.9942, 0.3009], ["O", 0.0054, 0.4328, 0.8697], ["O", 0.1739, 0.2756, 0.7951], ["O", 0.51, 0.1954, 0.5512], ["O", 0.3602, 0.3778, 0.9409], ["Ga", 0.0537, 0.2836, 0.9114], ["Ga", 0.0746, 0.5067, 0.5424], ["O", 0.8661, 0.6332, 0.1938], ["O", 0.829, 0.4086, 0.0437], ["Ga", 0.2025, 0.9623, 0.1353], ["Y", 0.0157, 0.906, 0.549], ["Y", 0.4138, 0.6973, 0.836], ["Y", 0.5486, 0.4705, 0.9575], ["O", 0.4517, 0.7107, 0.4764], ["Y", 0.306, 0.8338, 0.376], ["O", 0.9363, 0.2136, 0.1956], ["O", 0.5261, 0.3499, 0.1187]]}, "run_times": ["r²SCAN and HSE06 on the channel's crystal in our DFT code (4 atoms): 11 s on 16 vCPUs (Intel Xeon).", "melt, quench and vibrations of the glass with PET-MAD, 6 runs (110 atoms): 1,584 to 2,793 s each on 4 vCPUs (AMD EPYC).", "r²SCAN relaxation of the glass in our DFT code, 6 runs (110 atoms): 148 to 642 s each on 16 vCPUs (AMD EPYC).", "levels of the glass in our DFT code, once with HSE06 and twice with dielectric-dependent PBE0, 6 runs (110 atoms): 291 to 576 s each on 16 vCPUs (AMD EPYC).", "melt and quench of the insulator on the channel with PET-MAD, 10 runs (297 atoms): 1,192 to 2,265 s each on 16 vCPUs (AMD EPYC, Intel Xeon).", "r²SCAN relaxation of the stack in our DFT code, 10 runs (387 atoms): 355 to 868 s each on 16 vCPUs (AMD EPYC)."]}